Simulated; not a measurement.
{"series": "recombinative desorption, as the site changes (reaction: H* + H* → H₂(g); crystal: Si; face: (001)-2×1; cover of the other sites: H)", "what_changes": "the site", "about": "These values are gathered from the members' own records, and the series may have further members that aren't given here. A pair of members is compared in the methods that have both. The methods disagree on it if two put it in opposite orders, each by more than any stated margin, and it's otherwise too close to tell if one is within that margin. Signs are counted likewise. A percentage is null where the mean size is within the margin. Agreement between methods doesn't show that they're right.", "quantities": [{"quantity": "the barrier from the lowest earlier minimum on the surface to the saddle, in eV", "methods_and_checks": [{"for": ["at facing atoms of two dimer rows (Si–H and Si–H)", "at neighbouring atoms of two dimers in one row (Si–H and Si–H)"], "about": "Plane-wave PAW DFT on slabs in the DFT code, with no zero-point terms. A learned potential proposed the structures, r²SCAN+rVV10 converged them, and any other method is a single point on those. This sort of step missed our check against measurements. Against 6 measured barriers to the desorption of H₂ from Si, Ge and diamond, and of HCl and HBr from Ge, with zero-point terms added and the lowest of our mechanisms for each, r²SCAN+rVV10 was off by 0.33 eV on average (15% of their mean size), and too high in 4. On the same structures the error was 0.34 eV (15%) in HSE06-D3(BJ), 0.43 eV (19%) in rev-vdW-DF2, 0.49 eV (21%) in RPBE. Of 8 differences over 0.3 eV between those cases, r²SCAN+rVV10 had the right sign in 8, and was off by 0.63 eV (39%) on average. Most of the references rest on desorption peaks with an assumed prefactor, and are uncertain by about 15%. The largest misses, on diamond, are each for one mechanism. RPBE has no dispersion term, so can put a state that dispersion binds, as it does a large adsorbed molecule, far too high. The methods' agreement is therefore also counted without it."}, {"for": ["at the two atoms of one dimer (Si–H and Si–H)", "with both atoms from the first of two neighbouring top atoms that aren't dimerised (SiH–H and SiH–H)", "with one atom from each of two neighbouring top atoms that aren't dimerised (SiH–H and SiH–H)"], "about": "Plane-wave PAW DFT on slabs in the DFT code, with no zero-point terms. A learned potential proposed the structures, r²SCAN+rVV10 converged them, and any other method is a single point on those. This sort of step missed our check against measurements. Against 6 measured barriers to the desorption of H₂ from Si, Ge and diamond, and of HCl and HBr from Ge, with zero-point terms added and the lowest of our mechanisms for each, r²SCAN+rVV10 was off by 0.33 eV on average (15% of their mean size), and too high in 4. On the same structures the error was 0.34 eV (15%) in HSE06-D3(BJ), 0.43 eV (19%) in rev-vdW-DF2, 0.49 eV (21%) in RPBE. Of 8 differences over 0.3 eV between those cases, r²SCAN+rVV10 had the right sign in 8, and was off by 0.63 eV (39%) on average. Most of the references rest on desorption peaks with an assumed prefactor, and are uncertain by about 15%. The largest misses, on diamond, are each for one mechanism. RPBE has no dispersion term, so can put a state that dispersion binds, as it does a large adsorbed molecule, far too high. The methods' agreement is therefore also counted without it. A value “on a cluster” is a hybrid's on the slab, corrected to the named method on a cluster that is cut from it, and so isn't independent of that hybrid's."}], "members": [{"member": "at facing atoms of two dimer rows (Si–H and Si–H)", "r²SCAN+rVV10": 2.63, "HSE06-D3(BJ)": 2.63, "rev-vdW-DF2": 2.35, "RPBE": 2.43}, {"member": "at neighbouring atoms of two dimers in one row (Si–H and Si–H)", "r²SCAN+rVV10": 2.33, "HSE06-D3(BJ)": 2.31, "rev-vdW-DF2": 2.08, "RPBE": 2.13, "ωB97M-V": 2.84}, {"member": "at the two atoms of one dimer (Si–H and Si–H)", "r²SCAN+rVV10": 2.69, "CCSD(T) on a cluster": 2.88, "HSE06-D3(BJ)": 2.65, "rev-vdW-DF2": 2.52, "RPBE": 2.54, "ωB97M-V on a cluster": 2.86}, {"member": "with both atoms from the first of two neighbouring top atoms that aren't dimerised (SiH–H and SiH–H)", "note": "Its own record lists a doubt.", "r²SCAN+rVV10": 1.96, "CCSD(T) on a cluster": 2.12, "HSE06-D3(BJ)": 1.98, "rev-vdW-DF2": 1.85, "RPBE": 1.89, "ωB97M-V": 2.05}, {"member": "with one atom from each of two neighbouring top atoms that aren't dimerised (SiH–H and SiH–H)", "r²SCAN+rVV10": 2.71, "CCSD(T) on a cluster": 3.02, "HSE06-D3(BJ)": 2.65, "rev-vdW-DF2": 2.59, "RPBE": 2.55, "ωB97M-V": 2.99}], "agreement": {"margin": 0.03, "all methods but RPBE and CCSD(T) on a cluster and ωB97M-V on a cluster": {"on_each_member's_sign": {"agree": 5, "disagree": 0}, "on_each_pair's_order": {"agree": 7, "disagree": 0, "too_close_to_tell": 3}}, "all methods": {"on_each_member's_sign": {"agree": 5, "disagree": 0}, "on_each_pair's_order": {"agree": 7, "disagree": 0, "too_close_to_tell": 3}}, "HSE06-D3(BJ) against r²SCAN+rVV10": {"on_each_member's_sign": {"agree": 5, "disagree": 0}, "on_each_pair's_order": {"agree": 7, "disagree": 0, "too_close_to_tell": 3}, "mean_difference": -0.02, "mean_absolute_difference_as_percent_of_the_mean_size": 1.1, "mean_absolute_difference_in_changes_between_members_as_percent_of_their_mean_size": 10.8}, "rev-vdW-DF2 against r²SCAN+rVV10": {"on_each_member's_sign": {"agree": 5, "disagree": 0}, "on_each_pair's_order": {"agree": 9, "disagree": 0, "too_close_to_tell": 1}, "mean_difference": -0.186, "mean_absolute_difference_as_percent_of_the_mean_size": 7.5, "mean_absolute_difference_in_changes_between_members_as_percent_of_their_mean_size": 25.3}, "ωB97M-V against r²SCAN+rVV10": {"on_each_member's_sign": {"agree": 3, "disagree": 0}, "on_each_pair's_order": {"agree": 3, "disagree": 0}, "mean_difference": 0.293, "mean_absolute_difference_as_percent_of_the_mean_size": 12.6, "mean_absolute_difference_in_changes_between_members_as_percent_of_their_mean_size": 56.0}, "RPBE against r²SCAN+rVV10": {"on_each_member's_sign": {"agree": 5, "disagree": 0}, "on_each_pair's_order": {"agree": 9, "disagree": 0, "too_close_to_tell": 1}, "mean_difference": -0.156, "mean_absolute_difference_as_percent_of_the_mean_size": 6.3, "mean_absolute_difference_in_changes_between_members_as_percent_of_their_mean_size": 16.7}, "CCSD(T) on a cluster against r²SCAN+rVV10": {"on_each_member's_sign": {"agree": 3, "disagree": 0}, "on_each_pair's_order": {"agree": 2, "disagree": 0, "too_close_to_tell": 1}, "mean_difference": 0.22, "mean_absolute_difference_as_percent_of_the_mean_size": 9.0, "mean_absolute_difference_in_changes_between_members_as_percent_of_their_mean_size": 20.0}}}, {"quantity": "the largest rise on the whole way from the reactants to the products, any desorption included, in eV", "methods_and_checks": [{"for": ["at facing atoms of two dimer rows (Si–H and Si–H)", "at neighbouring atoms of two dimers in one row (Si–H and Si–H)"], "about": "Plane-wave PAW DFT on slabs in the DFT code, with no zero-point terms. A learned potential proposed the structures, r²SCAN+rVV10 converged them, and any other method is a single point on those. This sort of step missed our check against measurements. Against 6 measured barriers to the desorption of H₂ from Si, Ge and diamond, and of HCl and HBr from Ge, with zero-point terms added and the lowest of our mechanisms for each, r²SCAN+rVV10 was off by 0.33 eV on average (15% of their mean size), and too high in 4. On the same structures the error was 0.34 eV (15%) in HSE06-D3(BJ), 0.43 eV (19%) in rev-vdW-DF2, 0.49 eV (21%) in RPBE. Of 8 differences over 0.3 eV between those cases, r²SCAN+rVV10 had the right sign in 8, and was off by 0.63 eV (39%) on average. Most of the references rest on desorption peaks with an assumed prefactor, and are uncertain by about 15%. The largest misses, on diamond, are each for one mechanism. RPBE has no dispersion term, so can put a state that dispersion binds, as it does a large adsorbed molecule, far too high. The methods' agreement is therefore also counted without it."}, {"for": ["at the two atoms of one dimer (Si–H and Si–H)", "with both atoms from the first of two neighbouring top atoms that aren't dimerised (SiH–H and SiH–H)", "with one atom from each of two neighbouring top atoms that aren't dimerised (SiH–H and SiH–H)"], "about": "Plane-wave PAW DFT on slabs in the DFT code, with no zero-point terms. A learned potential proposed the structures, r²SCAN+rVV10 converged them, and any other method is a single point on those. This sort of step missed our check against measurements. Against 6 measured barriers to the desorption of H₂ from Si, Ge and diamond, and of HCl and HBr from Ge, with zero-point terms added and the lowest of our mechanisms for each, r²SCAN+rVV10 was off by 0.33 eV on average (15% of their mean size), and too high in 4. On the same structures the error was 0.34 eV (15%) in HSE06-D3(BJ), 0.43 eV (19%) in rev-vdW-DF2, 0.49 eV (21%) in RPBE. Of 8 differences over 0.3 eV between those cases, r²SCAN+rVV10 had the right sign in 8, and was off by 0.63 eV (39%) on average. Most of the references rest on desorption peaks with an assumed prefactor, and are uncertain by about 15%. The largest misses, on diamond, are each for one mechanism. RPBE has no dispersion term, so can put a state that dispersion binds, as it does a large adsorbed molecule, far too high. The methods' agreement is therefore also counted without it. A value “on a cluster” is a hybrid's on the slab, corrected to the named method on a cluster that is cut from it, and so isn't independent of that hybrid's."}], "members": [{"member": "at facing atoms of two dimer rows (Si–H and Si–H)", "r²SCAN+rVV10": 2.63, "HSE06-D3(BJ)": 2.63, "rev-vdW-DF2": 2.35, "RPBE": 2.43}, {"member": "at neighbouring atoms of two dimers in one row (Si–H and Si–H)", "r²SCAN+rVV10": 2.33, "HSE06-D3(BJ)": 2.33, "rev-vdW-DF2": 2.24, "RPBE": 2.13, "ωB97M-V": 2.84}, {"member": "at the two atoms of one dimer (Si–H and Si–H)", "r²SCAN+rVV10": 2.69, "CCSD(T) on a cluster": 2.88, "HSE06-D3(BJ)": 2.65, "rev-vdW-DF2": 2.52, "RPBE": 2.54, "ωB97M-V on a cluster": 2.86}, {"member": "with both atoms from the first of two neighbouring top atoms that aren't dimerised (SiH–H and SiH–H)", "note": "Its own record lists a doubt.", "r²SCAN+rVV10": 1.96, "CCSD(T) on a cluster": 2.12, "HSE06-D3(BJ)": 1.98, "rev-vdW-DF2": 1.85, "RPBE": 1.89, "ωB97M-V": 2.05}, {"member": "with one atom from each of two neighbouring top atoms that aren't dimerised (SiH–H and SiH–H)", "r²SCAN+rVV10": 2.71, "CCSD(T) on a cluster": 3.02, "HSE06-D3(BJ)": 2.65, "rev-vdW-DF2": 2.59, "RPBE": 2.55, "ωB97M-V": 2.99}], "agreement": {"margin": 0.03, "all methods but RPBE and CCSD(T) on a cluster and ωB97M-V on a cluster": {"on_each_member's_sign": {"agree": 5, "disagree": 0}, "on_each_pair's_order": {"agree": 7, "disagree": 0, "too_close_to_tell": 3}}, "all methods": {"on_each_member's_sign": {"agree": 5, "disagree": 0}, "on_each_pair's_order": {"agree": 7, "disagree": 0, "too_close_to_tell": 3}}, "HSE06-D3(BJ) against r²SCAN+rVV10": {"on_each_member's_sign": {"agree": 5, "disagree": 0}, "on_each_pair's_order": {"agree": 7, "disagree": 0, "too_close_to_tell": 3}, "mean_difference": -0.016, "mean_absolute_difference_as_percent_of_the_mean_size": 1.0, "mean_absolute_difference_in_changes_between_members_as_percent_of_their_mean_size": 10.8}, "rev-vdW-DF2 against r²SCAN+rVV10": {"on_each_member's_sign": {"agree": 5, "disagree": 0}, "on_each_pair's_order": {"agree": 9, "disagree": 0, "too_close_to_tell": 1}, "mean_difference": -0.154, "mean_absolute_difference_as_percent_of_the_mean_size": 6.2, "mean_absolute_difference_in_changes_between_members_as_percent_of_their_mean_size": 23.7}, "ωB97M-V against r²SCAN+rVV10": {"on_each_member's_sign": {"agree": 3, "disagree": 0}, "on_each_pair's_order": {"agree": 3, "disagree": 0}, "mean_difference": 0.293, "mean_absolute_difference_as_percent_of_the_mean_size": 12.6, "mean_absolute_difference_in_changes_between_members_as_percent_of_their_mean_size": 56.0}, "RPBE against r²SCAN+rVV10": {"on_each_member's_sign": {"agree": 5, "disagree": 0}, "on_each_pair's_order": {"agree": 9, "disagree": 0, "too_close_to_tell": 1}, "mean_difference": -0.156, "mean_absolute_difference_as_percent_of_the_mean_size": 6.3, "mean_absolute_difference_in_changes_between_members_as_percent_of_their_mean_size": 16.7}, "CCSD(T) on a cluster against r²SCAN+rVV10": {"on_each_member's_sign": {"agree": 3, "disagree": 0}, "on_each_pair's_order": {"agree": 2, "disagree": 0, "too_close_to_tell": 1}, "mean_difference": 0.22, "mean_absolute_difference_as_percent_of_the_mean_size": 9.0, "mean_absolute_difference_in_changes_between_members_as_percent_of_their_mean_size": 20.0}}}, {"quantity": "the reaction energy, in eV", "methods_and_checks": [{"for": ["at facing atoms of two dimer rows (Si–H and Si–H)", "at neighbouring atoms of two dimers in one row (Si–H and Si–H)"], "about": "Plane-wave PAW DFT on slabs in the DFT code, with no zero-point terms. A learned potential proposed the structures, r²SCAN+rVV10 converged them, and any other method is a single point on those. This sort of step missed our check against measurements. Against 6 measured barriers to the desorption of H₂ from Si, Ge and diamond, and of HCl and HBr from Ge, with zero-point terms added and the lowest of our mechanisms for each, r²SCAN+rVV10 was off by 0.33 eV on average (15% of their mean size), and too high in 4. On the same structures the error was 0.34 eV (15%) in HSE06-D3(BJ), 0.43 eV (19%) in rev-vdW-DF2, 0.49 eV (21%) in RPBE. Of 8 differences over 0.3 eV between those cases, r²SCAN+rVV10 had the right sign in 8, and was off by 0.63 eV (39%) on average. Most of the references rest on desorption peaks with an assumed prefactor, and are uncertain by about 15%. The largest misses, on diamond, are each for one mechanism. RPBE has no dispersion term, so can put a state that dispersion binds, as it does a large adsorbed molecule, far too high. The methods' agreement is therefore also counted without it."}, {"for": ["at the two atoms of one dimer (Si–H and Si–H)", "with both atoms from the first of two neighbouring top atoms that aren't dimerised (SiH–H and SiH–H)", "with one atom from each of two neighbouring top atoms that aren't dimerised (SiH–H and SiH–H)"], "about": "Plane-wave PAW DFT on slabs in the DFT code, with no zero-point terms. A learned potential proposed the structures, r²SCAN+rVV10 converged them, and any other method is a single point on those. This sort of step missed our check against measurements. Against 6 measured barriers to the desorption of H₂ from Si, Ge and diamond, and of HCl and HBr from Ge, with zero-point terms added and the lowest of our mechanisms for each, r²SCAN+rVV10 was off by 0.33 eV on average (15% of their mean size), and too high in 4. On the same structures the error was 0.34 eV (15%) in HSE06-D3(BJ), 0.43 eV (19%) in rev-vdW-DF2, 0.49 eV (21%) in RPBE. Of 8 differences over 0.3 eV between those cases, r²SCAN+rVV10 had the right sign in 8, and was off by 0.63 eV (39%) on average. Most of the references rest on desorption peaks with an assumed prefactor, and are uncertain by about 15%. The largest misses, on diamond, are each for one mechanism. RPBE has no dispersion term, so can put a state that dispersion binds, as it does a large adsorbed molecule, far too high. The methods' agreement is therefore also counted without it. A value “on a cluster” is a hybrid's on the slab, corrected to the named method on a cluster that is cut from it, and so isn't independent of that hybrid's."}], "members": [{"member": "at facing atoms of two dimer rows (Si–H and Si–H)", "r²SCAN+rVV10": 2.34, "HSE06-D3(BJ)": 2.36, "rev-vdW-DF2": 2.3, "RPBE": 2.14}, {"member": "at neighbouring atoms of two dimers in one row (Si–H and Si–H)", "r²SCAN+rVV10": 2.31, "HSE06-D3(BJ)": 2.33, "rev-vdW-DF2": 2.24, "RPBE": 2.09, "ωB97M-V": 2.71}, {"member": "at the two atoms of one dimer (Si–H and Si–H)", "r²SCAN+rVV10": 2.23, "CCSD(T) on a cluster": 2.19, "HSE06-D3(BJ)": 2.2, "rev-vdW-DF2": 1.97, "RPBE": 1.85, "ωB97M-V on a cluster": 2.31}, {"member": "with both atoms from the first of two neighbouring top atoms that aren't dimerised (SiH–H and SiH–H)", "note": "Its own record lists a doubt.", "r²SCAN+rVV10": 1.74, "CCSD(T) on a cluster": 1.91, "HSE06-D3(BJ)": 1.75, "rev-vdW-DF2": 1.51, "RPBE": 1.34, "ωB97M-V": 1.89}, {"member": "with one atom from each of two neighbouring top atoms that aren't dimerised (SiH–H and SiH–H)", "r²SCAN+rVV10": 0.2, "CCSD(T) on a cluster": 0.27, "HSE06-D3(BJ)": 0.22, "rev-vdW-DF2": 0.16, "RPBE": -0.09, "ωB97M-V": 0.33}], "agreement": {"margin": 0.03, "all methods but RPBE and CCSD(T) on a cluster and ωB97M-V on a cluster": {"on_each_member's_sign": {"agree": 5, "disagree": 0}, "on_each_pair's_order": {"agree": 9, "disagree": 0, "too_close_to_tell": 1}}, "all methods": {"on_each_member's_sign": {"agree": 4, "disagree": 1}, "on_each_pair's_order": {"agree": 9, "disagree": 0, "too_close_to_tell": 1}}, "HSE06-D3(BJ) against r²SCAN+rVV10": {"on_each_member's_sign": {"agree": 5, "disagree": 0}, "on_each_pair's_order": {"agree": 9, "disagree": 0, "too_close_to_tell": 1}, "mean_difference": 0.008, "mean_absolute_difference_as_percent_of_the_mean_size": 1.1, "mean_absolute_difference_in_changes_between_members_as_percent_of_their_mean_size": 2.3}, "rev-vdW-DF2 against r²SCAN+rVV10": {"on_each_member's_sign": {"agree": 5, "disagree": 0}, "on_each_pair's_order": {"agree": 9, "disagree": 0, "too_close_to_tell": 1}, "mean_difference": -0.128, "mean_absolute_difference_as_percent_of_the_mean_size": 7.3, "mean_absolute_difference_in_changes_between_members_as_percent_of_their_mean_size": 13.0}, "ωB97M-V against r²SCAN+rVV10": {"on_each_member's_sign": {"agree": 3, "disagree": 0}, "on_each_pair's_order": {"agree": 3, "disagree": 0}, "mean_difference": 0.227, "mean_absolute_difference_as_percent_of_the_mean_size": 16.0, "mean_absolute_difference_in_changes_between_members_as_percent_of_their_mean_size": 12.8}, "RPBE against r²SCAN+rVV10": {"on_each_member's_sign": {"agree": 4, "disagree": 1}, "on_each_pair's_order": {"agree": 9, "disagree": 0, "too_close_to_tell": 1}, "mean_difference": -0.298, "mean_absolute_difference_as_percent_of_the_mean_size": 16.9, "mean_absolute_difference_in_changes_between_members_as_percent_of_their_mean_size": 11.5}, "CCSD(T) on a cluster against r²SCAN+rVV10": {"on_each_member's_sign": {"agree": 3, "disagree": 0}, "on_each_pair's_order": {"agree": 3, "disagree": 0}, "mean_difference": 0.0667, "mean_absolute_difference_as_percent_of_the_mean_size": 6.7, "mean_absolute_difference_in_changes_between_members_as_percent_of_their_mean_size": 10.3}}}]}